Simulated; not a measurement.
{"formula": "SrDy2Al2O7", "space_group": "I4/mmm", "property": "electronic permittivity and Born charges", "method": {"name": "HSE06 perturbation theory, with the ions held, on the structure from r²SCAN", "program": "our DFT code", "known_error": "In our tests of HSE06 on 19 crystals without moments, the electronic permittivity was typically 2% from the measured one, and at worst 35% too low, but no tested crystal had 4f in the core."}, "notes": ["The indices and the reflectance, at normal incidence, hold well below the gap and above the vibrations, and the polarisability is by Clausius and Mossotti's relation. A single permittivity is a mean over directions, and the single index and the reflectance follow from the mean electronic permittivity. The principal indices are listed lowest first, and the birefringence is their spread.", "Tensors have x along a and y in the plane of a and b, and a Born tensor is that of the atom at its site's listed position, with a row for each direction of the field. An element's sites are numbered in the structure's order.", "The structure's stability wasn't tested in HSE06.", "The remaining notes are on the crystal's structure and ground state.", "Dy is calculated as trivalent, with its 4f electrons held in the core, so their moment and levels are left out. Its PAW file is pslibrary's, regenerated with an added f projector that was set by agreement with VASP.", "The gap in r²SCAN is usually too narrow, but the 4f levels that are left out, above all Pr's and Tb's, can really lie inside a wide gap, and make the real one narrower still."], "structure": {"cell": {"a": 3.689, "c": 19.473}, "sites": [["Sr", "2a", 0, 0, 0], ["Dy", "4e", 0, 0, 0.1816], ["Al", "4e", 0, 0, 0.4036], ["O", "2b", 0, 0, 0.5], ["O", "4e", 0, 0, 0.2952], ["O", "8g", 0, 0.5, 0.1059]], "relaxed_in": "r²SCAN", "starting_structure": "a calculated one from the Open Quantum Materials Database"}, "values": {"electronic_permittivity": 3.71, "refractive_index": 1.93, "principal_refractive_indices": [1.924, 1.924, 1.933], "birefringence": 0.008, "reflectance_below_the_gap": 0.1, "electronic_polarisability_Å3_per_formula_unit": 15.0, "electronic_permittivity_tensor": [[3.7, 0, 0], [0, 3.7, 0], [0, 0, 3.74]], "born_charges_e": [{"site": "Sr", "mean": 2.73, "tensor": [[2.62, 0, 0], [0, 2.62, 0], [0, 0, 2.96]]}, {"site": "Dy", "mean": 3.62, "tensor": [[3.64, 0, 0], [0, 3.64, 0], [0, 0, 3.59]]}, {"site": "Al", "mean": 3.01, "tensor": [[2.92, 0, 0], [0, 2.92, 0], [0, 0, 3.19]]}, {"site": "O1", "mean": -2.31, "tensor": [[-2.01, 0, 0], [0, -2.01, 0], [0, 0, -2.92]]}, {"site": "O2", "mean": -2.34, "tensor": [[-2.21, 0, 0], [0, -2.21, 0], [0, 0, -2.6]]}, {"site": "O3", "mean": -2.25, "tensor": [[-2.41, 0, 0], [0, -2.24, 0], [0, 0, -2.1]]}]}, "ground_state": {"method": "r²SCAN", "program": "our DFT code", "energy_above_hull_meV_per_atom": 0, "magnetic_order_without_4f_moments": "none"}, "repeats": [{"of": "the electrons' response", "report": ["VASP calculated the response to a field from finite fields in HSE06, on the structure from r²SCAN.", "Electronic permittivity ε∞, with the ions held: 3.72 in the plane of a and b and 3.75 along c, with a mean of 3.73. Well below the gap and above the vibrations, the mean gives a refractive index of 1.931, and the birefringence is 0.009, with the higher index for a field along c.", "Born charges in e, as means over directions: Sr +2.72, Dy +3.63, Al +3.01, O1 −2.31 (principal values −2.92, −2.00 and −2.00), O2 −2.34 (principal values −2.61, −2.21 and −2.21), O3 −2.25.", "VASP's response to a field is on a fixed k-mesh, and unlike our DFT code's has no test of its own error. We set its finite fields up to 2.5 times as strong as those from which VASP warns of tunnelling.", "The f projector that our DFT code uses for Dy was set by agreement with VASP, so the two codes aren't wholly independent here."]}], "run_times": {"this_property": ["Our DFT code, HSE06 single point (12 atoms, 25 k-points): 16 s on 16 vCPUs (AMD EPYC).", "Our DFT code, HSE06 DFPT permittivity and Born charges with their ground state (12 atoms, 25 k-points, 36-point k-mesh for the field's response in a reduced basis, 200-point k-mesh for the sum of the electric susceptibility, 4×4×4 k-mesh for the exact exchange in that response): 12 min on 32 vCPUs (Intel Xeon).", "Together these used 6.3 vCPU-hours."]}}